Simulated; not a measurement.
{"formula": "C14H14AgN5O3", "space_group": "P2/c", "property": "barrier to an ion's migration", "of": {"ion": "Ag", "charge": 1, "mechanism": "vacancy", "path": "the easiest"}, "method": {"name": "r²SCAN+rVV10 in a supercell, on paths from nudged elastic bands in the learned potential PET-MAD", "program": "The DFT code, with UPET 0.3.1 and ASE 3.30 for the paths", "known_error": ""}, "notes": ["The barrier is the least energy, above the lowest form of one isolated vacancy, at which the hops that were found join into an endless path. The energy to make the vacancy, its binding to other defects, and zero-point motion are left out.", "The supercell has 148 atoms and repeats every 10.1 Å, with the crystal's lattice held. The vacancy is made by removing Ag⁺, against a uniform background charge, so no polaron goes with it.", "The potential's own figures come from structures that the learned potential PET-MAD relaxed and DFT didn't. The potential was trained on r²SCAN, and has no notion of charge.", "The search follows a limited number of forms and hops, and can miss a lower path.", "Fixed settings of the search for hops, unless a run says otherwise: BFGS relaxes the defect's forms to 0.015 eV/Å or for 150 steps, whichever comes first. Each hop is first relaxed halfway along, in up to 5 of the roomiest ways past the atoms in between. Only hops that may bear on a barrier, and a few more, get a band, by one of those ways. Another way gets one only if its middle lies below that band's top, so a lower way can be missed. A band starts with 5 to 9 images between its ends, and has springs of 1 eV/Å² and the improved tangent. FIRE moves it to 0.3 eV/Å or for 25 steps, and then, with its top image climbing and looser limits for the others, to 0.04 eV/Å or for 80 steps. A band that passes a resting place is split there. A top image that hasn't settled is then moved on its own, by BFGS. A hop is given up if its ends relax to other places, if over 0.12 eV/Å is left on its top image, or if an atom jumps over 2.2 Å between images. In a larger cell BFGS relaxes each form and saddle to 0.01 eV/Å or for 110 steps, with a saddle kept from moving along its unstable mode, or along its band if none is found. It counts as lost there if its fastest atom's distance to one of its 4 nearest neighbours changes by over 0.3 Å. Any band still running 120 minutes into the search is stopped, and so is any relaxation at 180 minutes.", "Fixed settings of the denser bands in PET-MAD: up to 12 hops that still have no saddle, and may decide the easiest path or the barrier that was asked for, get such bands from two starts, and keep the lower. Those have 7 to 35 images between their ends, whatever number the run has set, and springs of 5 eV/Å². FIRE moves them whole for up to 250 steps, and only then do their top images climb, by BFGS. They are given up 220 minutes into the search, and in this potential the search's other two limits on time are 180 minutes longer than usual.", "Fixed settings of DFT's correction of a hop: it takes up to 10 quasi-Newton steps, which start from the potential's force constants and move no atom over 0.2 Å. They end once the next is predicted to change the energy by under 0.02 eV, or 0.06 after the last that is allowed, and that change is added. A saddle whose first forces reach 0.15 eV/Å (rms) is also tested by a step off it, if any step is left.", "The remaining notes are on the crystal's structure and ground state.", "r²SCAN+rVV10 puts Cu's and Ag's filled d levels too high, so such a compound's gap is typically 0.6 to 1.1 eV too narrow, and can close."], "caution": "Some of these results are doubtful; see the notes after them.", "values": {"barrier_eV": 1.65, "path_crosses_the_crystal": "along a", "hops_calculated_in_DFT": [{"between": "two Ag sites", "length_Å": 6.35, "direction": "along a", "saddle_above_the_lowest_form_eV": 1.65}], "neighbours_of_the_moving_ion": {"at_the_limiting_saddle": "1 O at 2.12 Å and 1 N at 2.18 Å", "nearest_other_atom_there": "H at 2.35 Å", "nearest_O_when_it_is_on_its_lattice_site": "2 at 2.63 Å"}, "by_the_learned_potential_alone": {"barrier_without_size_correction_eV": 1.68, "energies_along_the_limiting_hop_without_size_correction_eV": [0.0, 0.56, 1.15, 1.53, 1.68, 1.68, 1.66, 1.54, 0.72, 0.21, 0.0], "limiting_hop_bows_by_Å": 1.8}}, "structure": {"cell": {"a": 6.353, "b": 7.897, "c": 14.896, "beta": 103.48}, "sites": [["Ag", "2e", 0, 0.1823, 0.25], ["C", "4g", 0.078, 0.2303, 0.5859], ["C", "4g", 0.0982, 0.3022, 0.9762], ["C", "4g", 0.1041, 0.2878, 0.0703], ["C", "4g", 0.2207, 0.1444, 0.458], ["C", "4g", 0.2394, 0.1516, 0.5523], ["C", "4g", 0.2692, 0.4055, 0.8466], ["C", "4g", 0.2732, 0.393, 0.9469], ["O", "2f", 0.5, 0.231, 0.25], ["O", "4g", 0.3482, 0.008, 0.7716], ["N", "2f", 0.5, 0.0734, 0.25], ["N", "4g", 0.05, 0.2108, 0.3975], ["N", "4g", 0.4194, 0.4574, 0.0137], ["H", "4g", 0.0918, 0.2351, 0.6597], ["H", "4g", 0.1157, 0.4612, 0.8098], ["H", "4g", 0.2395, 0.3393, 0.1209], ["H", "4g", 0.2814, 0.2794, 0.8177], ["H", "4g", 0.3422, 0.0856, 0.4279], ["H", "4g", 0.3799, 0.0989, 0.5996], ["H", "4g", 0.4006, 0.4847, 0.8356]], "relaxed_in": "r²SCAN+rVV10", "starting_structure": "a measured one from the Crystallography Open Database"}, "ground_state": {"method": "r²SCAN+rVV10", "program": "dft", "energy_above_hull_meV_per_atom": 362, "magnetic_order": "none"}, "notes_on_the_results": {"notes": ["The barrier isn't corrected for the strain between the defect and its periodic copies, which is often worth 0.1 eV. The potential's correction, from a cell of 296 atoms (12.7 Å), wasn't applied, since not every form and saddle could be followed into that cell. By a sum over point charges, the charge's interaction with its copies makes the barrier too high by about 0.4 eV divided by the static permittivity, which wasn't calculated.", "On the potential's vacancy and saddle, r²SCAN+rVV10 found forces of 0.35 eV/Å (rms). Relaxing them in r²SCAN+rVV10 moved atoms by up to 0.16 Å. That took 1 step for the vacancy and 2 steps for the saddle.", "No barrier is given for all three directions, since Ag's sites don't join up in all three directions by hops of up to 7.6 Å, the longest that the search follows in so small a supercell.", "To the potential this lattice is squeezed, with a mean pressure of 0.8 GPa, which can shift its own values.", "In the supercell the potential has 1.68 eV for the saddle that limits its own easiest path, and on the same structures, with no atom moved, a second potential, PET-OMat, has 1.81 eV.", "The remaining notes are on the crystal's structure and ground state.", "Its volume ends 6% smaller and its cell's b ends 6% shorter than in the measured structure from which it began. The calculation leaves out thermal and zero-point expansion."]}, "run_times": {"this_property": ["The learned potential PET-MAD, relaxations and nudged elastic bands for a vacancy's hops, then single points of the smaller cell in PET-OMat (147 atoms, at least 1 path, minima and saddles relaxed again with 295 atoms): 38 min on 16 vCPUs (Intel Xeon).", "The learned potential PET-MAD, finite-difference Hessian to precondition DFT's steps, 2 runs (147 atoms): 5.4 min each on 4 vCPUs (AMD EPYC).", "r²SCAN+rVV10 single point, 6 runs (147 atoms, 1 k-point, charged cell): 9 to 12 s each on 16 vCPUs (AMD EPYC), summing to 63 s.", "Together these used 11 vCPU-hours."]}}